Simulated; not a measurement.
{"formula": "BaNiF5", "space_group": "Immm", "property": "altermagnetism and spin splitting", "method": {"name": "r²SCAN+U (U = 2.4 eV on Ni)", "program": "dft", "known_error": "Its classing of a given order agreed with a second analysis for all 137 antiferromagnets in our tests, so it is as sure as the calculated order and structure."}, "notes": ["These values belong to the calculated collinear order, which may well not be the real one, and another order would have others.", "The remaining notes are on the crystal's structure and ground state.", "In our tests on five chlorides and bromides, the gap in r²SCAN with a U was up to 1.5 eV too narrow. We have tested no fluoride, whose gap may be several eV too narrow.", "r²SCAN+U can choose the wrong magnetic order, or give one to a crystal that really has none."], "caution": "The crystal's structure or ground state is in some doubt; see the notes after the results.", "structure": {"cell": {"a": 4.229, "b": 5.555, "c": 8.004}, "sites": [["Ba", "2a", 0, 0, 0], ["Ni", "2c", 0.5, 0.5, 0], ["F", "2d", 0.5, 0, 0.5], ["F", "8l", 0, 0.2355, 0.3472]], "relaxed_in": "r²SCAN+U (U = 2.4 eV on Ni)", "starting_structure": "a calculated one from the Alexandria database"}, "values": {"is_altermagnet": false, "largest_spin_moment_within_a_sphere_μB": 0.91}, "ground_state": {"method": "r²SCAN+U", "program": "dft", "energy_above_hull_meV_per_atom": 31, "magnetic_order": "antiferromagnetic"}, "notes_on_the_results": {"notes": ["In the calculated order, spins are opposed in all of the Ni–Ni pairs at 4.23 Å and in half at 5.31 Å. The real crystal's pattern can be another.", "It isn't an altermagnet, since a translation takes one spin's atoms to the other's, which makes the two spins' bands the same at every k-point. None of the orders that were searched is one.", "The remaining notes are on the crystal's structure and ground state.", "The crystal's relaxation moved far from the starting structure.", "The crystal's relaxation began in space group C2/c with 14 atoms in the primitive cell, and ended within 0.03 Å of the higher symmetry of space group Immm.", "The crystal lies 31 meV per atom above another structure of this formula, one built by analogy with a form of BaMnF₅, in space group P2_12_12_1."]}}